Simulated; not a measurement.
{"formula": "K2Ca2IrO6", "space_group": "C2/m", "property": "altermagnetism and spin splitting", "method": {"name": "r²SCAN", "program": "dft", "known_error": "Its classing of a given order agreed with a second analysis for all 137 antiferromagnets in our tests, so it is as sure as the calculated order and structure."}, "notes": ["In the calculated order, spins are opposed in all of the Ir–Ir pairs at 5.67 Å and in none at 5.80 Å. The real crystal's pattern can be another.", "The values leave out spin–orbit coupling.", "The remaining notes are on the crystal's structure and ground state.", "With spin–orbit coupling a gap in r²SCAN is usually too narrow, so it needn't be nearer the real one than the gap without.", "The magnetic orders were compared without spin–orbit coupling, which is strong on Ir, and can change which is lowest.", "r²SCAN can choose the wrong magnetic order, or give one to a crystal that really has none."], "caution": "The crystal's structure or ground state is in some doubt; see the notes after the results.", "structure": {"cell": {"a": 5.801, "b": 9.75, "c": 6.47, "beta": 107.09}, "sites": [["K", "4g", 0, 0.1699, 0], ["Ca", "4h", 0, 0.3366, 0.5], ["Ir", "2c", 0, 0, 0.5], ["O", "4i", 0.2194, 0, 0.3216], ["O", "8j", 0.1985, 0.1445, 0.6758]], "relaxed_in": "r²SCAN", "starting_structure": "a calculated one from the Alexandria database"}, "values": {"is_altermagnet": false, "largest_spin_moment_within_a_sphere_μB": 1.21}, "ground_state": {"method": "r²SCAN", "program": "dft", "energy_above_hull_meV_per_atom": 7, "magnetic_order": "antiferromagnetic"}, "notes_on_the_results": {"notes": ["It isn't an altermagnet, since a translation takes one spin's atoms to the other's, which makes the two spins' bands the same at every k-point. None of the orders that were searched is one.", "The remaining notes are on the crystal's structure and ground state.", "Without a U, the gap in r²SCAN of a compound with moments on an open d shell can be several times too narrow."]}}